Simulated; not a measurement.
{"property": "segregation of a dopant, solute or vacancy to a planar fault", "host": "Ru", "host_structure": "fcc", "fault": "coherent twin boundary on (1 1 1)", "guest": "S on a site of Ru", "series": ["Guests on sites of Ru at the coherent twin boundary on (1 1 1) in fcc Ru"], "definition": "A segregation energy is that of the cell with the guest at a site, less that with it at the reference, 8.7 Å from the fault's middle. A negative one means that the fault binds the guest.", "method": "r²SCAN, with plane waves and PAW, in a fixed periodic cell of 192 sites, in which the faults lie 17 Å apart and the guest 9.3 Å from its images. The learned potential PET-MAD, which knows no charge, relaxed 15 starts, with the guest or its neighbours pushed off each site. r²SCAN relaxed every atom, from each ideal site and from a form off it, keeping each start's symmetry. The plane waves faded out smoothly about a cutoff of 450 eV, with Gaussian smearing of 0.2 eV, and energies are taken to zero width. It was relaxed on 4×4×1 k-points, and its energy is on 7×7×2. The DFT code's search for lower electronic states ran on each final structure, on the coarser mesh, and included magnetic ones. PBEsol and RPBE repeated the main sites as single points on r²SCAN's structures, at 360 and 360 eV. The structures were scaled by 0.996 for PBEsol and 1.012 for RPBE, which brings the pure host to that functional's own volume. There is no spin–orbit coupling, and no vibration or temperature. Neighbours are listed out to 3.27 Å, or to 1.22 times the nearest one's distance if that is more.", "known_errors": "No segregation energy has been checked directly. The changes that they imply in an intrinsic fault's energy missed their check against four measured alloys of Cu and Ag, with 5 to 10% of solute: all fell, as measured, but the median error was 75% (8 mJ/m²), and the three of Cu fell too far. Wider or longer cells, or denser k-meshes, moved the energies of ten substitutional solutes in nonmagnetic elemental metals by 0.005 eV (5%) on average, and at most by 0.02. Larger cells weren't tried in compounds. A search with three times the starts and no symmetry changed one of 13 cases drawn at random, none of them an interstitial, by over 0.01 eV. That was Ni in TiN, by 0.06, which can leave its site in several directions. A metal's expansion is an estimate, corrected by the finer mesh's stress and a guessed stiffness, and can differ by 0.05 Å from its relaxed structure's.", "doubts": ["Some of these results are doubtful; see the notes after them."], "segregation_energy_on_the_site_nearest_the_fault's_middle_eV": {"r2SCAN": 0.267, "PBEsol": 0.187, "RPBE": 0.237}, "agreement": "The methods agree on the sign. They span 0.08, or 35% of their mean size.", "lowest_site_near_the_fault": {"height_ang": -4.36, "segregation_energy_eV": {"r2SCAN": -0.069, "PBEsol": -0.073, "RPBE": -0.073}}, "sites": [{"height_ang": 0.0, "segregation_energy_eV": {"r2SCAN": 0.267, "PBEsol": 0.187, "RPBE": 0.237}, "r2SCAN": {"without_the_guest": {"stacking": "hexagonal", "neighbours_ang": "6 Ru at 2.638, 6 Ru at 2.677", "bader_charge_e": 0.01}, "neighbours_ang": "2 Ru at 2.441, 2 Ru at 2.449, 2 Ru at 2.729, 1 Ru at 2.753, 2 Ru at 2.823, 2 Ru at 2.956, 1 Ru at 3.085", "move_off_the_site_ang": 0.38, "bader_charge_e": -0.58, "segregation_on_the_coarser_mesh_eV": 0.279}}, {"height_ang": -2.14, "segregation_energy_eV": {"r2SCAN": 0.241, "PBEsol": 0.204, "RPBE": 0.204}, "r2SCAN": {"without_the_guest": {"stacking": "cubic", "neighbours_ang": "3 Ru at 2.638, 6 Ru at 2.677, 3 Ru at 2.709", "bader_charge_e": 0.0}, "neighbours_ang": "2 Ru at 2.383, 2 Ru at 2.397, 1 Ru at 2.750, 1 Ru at 2.770, 2 Ru at 2.800, 2 Ru at 3.063, 2 Ru at 3.115", "move_off_the_site_ang": 0.54, "bader_charge_e": -0.58, "segregation_on_the_coarser_mesh_eV": 0.24}}, {"height_ang": -4.36, "segregation_energy_eV": {"r2SCAN": -0.069, "PBEsol": -0.073, "RPBE": -0.073}, "r2SCAN": {"without_the_guest": {"stacking": "cubic", "neighbours_ang": "3 Ru at 2.661, 6 Ru at 2.677, 3 Ru at 2.709", "bader_charge_e": -0.01}, "neighbours_ang": "4 Ru at 2.398, 1 Ru at 2.774, 2 Ru at 2.790, 1 Ru at 2.834, 2 Ru at 3.089, 2 Ru at 3.135", "move_off_the_site_ang": 0.48, "bader_charge_e": -0.58, "segregation_on_the_coarser_mesh_eV": -0.077}}, {"height_ang": -6.53, "segregation_energy_eV": {"r2SCAN": 0.108}, "r2SCAN": {"without_the_guest": {"stacking": "cubic", "neighbours_ang": "3 Ru at 2.661, 6 Ru at 2.677, 3 Ru at 2.682", "bader_charge_e": 0.01}, "neighbours_ang": "2 Ru at 2.394, 2 Ru at 2.410, 1 Ru at 2.760, 2 Ru at 2.787, 1 Ru at 2.810, 2 Ru at 3.076, 2 Ru at 3.101", "move_off_the_site_ang": 0.48, "bader_charge_e": -0.57, "segregation_on_the_coarser_mesh_eV": 0.068}}, {"height_ang": -8.72, "role": "the reference", "stands_at_eV": 0.0, "r2SCAN": {"without_the_guest": {"stacking": "cubic", "neighbours_ang": "6 Ru at 2.677, 6 Ru at 2.682", "bader_charge_e": 0.0}, "neighbours_ang": "2 Ru at 2.383, 2 Ru at 2.457, 1 Ru at 2.710, 2 Ru at 2.784, 1 Ru at 2.860, 2 Ru at 3.045, 2 Ru at 3.105", "move_off_the_site_ang": 0.47, "bader_charge_e": -0.59}}], "change_in_the_fault's_energy_for_each_percent_of_those_sites_mJ_per_m2": {"about": "It's an estimate for dilute guests spread at random, with no segregation. One part sums the energies on the 5 atomic planes of Ru nearest the fault, and is uncertain by about 13.9, from the reference alone. The other is from the fault's own stress, as each per cent changes the lattice by +0.054%, taken as alike along all axes.", "r2SCAN": 13.7, "its_parts": {"from_the_sites": 15.8, "from_the_lattice": -2.1}}, "relaxation_volume_at_the_reference_from_the_cell's_pressure_r2SCAN_ang3": 2.2, "clean_fault_r2SCAN": {"energy_mJ_per_m2": -252, "expansion_along_the_normal_ang": -0.04, "volume_for_each_site_ang3": 13.53}, "perfect_crystal_r2SCAN": {"space_group": "Fm-3m (225)", "unstrained_cell_to_which_the_indices_refer": {"a_ang": 3.786, "b_ang": 3.786, "c_ang": 3.786, "alpha": 90.0, "beta": 90.0, "gamma": 90.0}, "bulk_modulus_at_fixed_shape_and_sites_GPa": 332}, "structures_r2SCAN": {"about": "The atoms are those nearest the guest, in Å from it, with z along the fault's normal.", "cell_ang": [[8.031, -4.636, 0.0], [0.0, 9.273, 0.0], [0.0, 0.0, 34.883]], "at_a_height_of_0.0_ang": ["S 0.000 0.000 0.000", "Ru 2.427 0.144 -0.222", "Ru 1.089 -2.173 -0.222", "Ru -0.272 -1.435 1.965", "Ru 1.107 0.953 1.965", "Ru 1.067 2.502 -0.225", "Ru -1.633 -2.175 -0.225", "Ru -1.653 0.954 1.983", "Ru -0.270 -1.431 -2.419", "Ru 1.104 0.949 -2.419", "Ru -2.943 0.152 -0.225", "Ru -1.604 2.473 -0.225", "Ru -1.649 0.952 -2.427", "Ru 2.414 -1.394 1.932", "Ru 2.396 -1.383 -2.374", "Ru -2.942 -1.385 1.910", "Ru -0.272 3.240 1.910", "Ru -2.937 -1.379 -2.355", "Ru -0.274 3.233 -2.355", "Ru 3.756 0.932 1.923", "Ru 1.071 -3.718 1.923", "Ru 1.069 -0.617 4.152", "Ru 3.747 -2.163 -0.223", "Ru -1.595 -3.709 1.925", "Ru 2.415 3.236 1.925", "Ru -1.592 -0.616 4.146", "Ru -0.263 1.687 4.146", "Ru 3.742 2.464 -0.221", "Ru -0.263 -4.472 -0.221", "Ru 3.752 0.933 -2.360"], "at_the_reference": ["S 0.000 0.000 0.000", "Ru 2.364 0.215 0.213", "Ru 0.995 -2.155 0.213", "Ru 0.989 1.002 -2.014", "Ru -0.373 -1.358 -2.014", "Ru 0.999 -0.577 2.452", "Ru 0.997 2.590 0.213", "Ru -1.745 -2.158 0.213", "Ru -1.746 1.008 -2.028", "Ru -1.732 -0.576 2.437", "Ru -0.367 1.788 2.437", "Ru -3.090 0.216 0.208", "Ru -1.732 2.568 0.208", "Ru 2.315 -1.336 -1.991", "Ru 2.291 1.749 2.395", "Ru -0.369 -2.859 2.395", "Ru -3.030 -1.326 -1.969", "Ru -0.367 3.287 -1.969", "Ru 3.650 -2.108 0.201", "Ru -3.022 1.745 2.380", "Ru 3.653 0.987 -1.994", "Ru 0.972 -3.657 -1.994", "Ru 0.973 -0.562 -4.163", "Ru 2.317 -2.877 2.403", "Ru 3.650 -0.568 2.403", "Ru 3.647 2.526 0.210", "Ru -0.364 -4.422 0.210", "Ru 2.311 3.292 -1.993", "Ru -1.696 -3.648 -1.993", "Ru -1.695 -0.561 -4.158"]}, "notes_on_the_results": {"doubts": ["The two farthest sites differ by 0.108 eV, or 40% of the largest energy near the fault, so the reference is that uncertain.", "The guest lies 0.47 Å off its site at the reference, and not every direction was tried at each site. "]}, "run_times": ["r²SCAN relaxation of the perfect crystal, in the DFT code (1 atoms): 14 s on 8 vCPUs (AMD EPYC).", "r²SCAN relaxation of a fault, with single points of it and of the perfect crystal, in the DFT code (16 atoms): 452 s on 16 vCPUs (AMD EPYC).", "a search of a guest's sites and forms on the learned potential PET-MAD (192 atoms): 111 s on 16 vCPUs (AMD EPYC).", "r²SCAN runs of the wide cell without a guest, in the DFT code, 2 runs (192 atoms): 199 to 582 s each on 16 vCPUs (AMD EPYC, AMD EPYC 9755).", "r²SCAN relaxation and single point of a guest at one site, in the DFT code, 10 runs (192 atoms): 1,725 to 7,952 s each on 32 vCPUs (AMD EPYC, AMD EPYC 9755, Intel Xeon).", "PBEsol search for the perfect crystal's volume, in the DFT code (1 atoms): 8 s on 8 vCPUs (AMD EPYC).", "PBEsol single points on r²SCAN's structures, in the DFT code, 3 runs (192 atoms): 1,518 to 3,466 s each on 16 vCPUs (AMD EPYC, AMD EPYC 9755).", "PBEsol single points on r²SCAN's structures, in the DFT code (192 atoms): 46 s on one H100.", "RPBE search for the perfect crystal's volume, in the DFT code (1 atoms): 7 s on 8 vCPUs (AMD EPYC).", "RPBE single points on r²SCAN's structures, in the DFT code, 4 runs (192 atoms): 38 to 48 s each on one H100."]}